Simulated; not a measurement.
{"formula": "NaCuTe", "space_group": "P4/nmm", "property": "pair of antisites", "of": {"defect": "Cu and Na on each other's sites", "ends_as": "another defect, in which an exchanged atom lies far from the site that it was given", "charge": 0}, "method": {"name": "r²SCAN supercell, relaxed in a fixed cell", "program": "dft", "known_error": "It wasn't checked against measurement; in our tests larger cells changed it by up to 0.52 eV, and may change it by more where the two atoms aren't neighbours or leave their sites."}, "notes": ["Two nearby atoms of unlike elements, from among Cu, Na and Te, were exchanged in a supercell of 60 atoms that repeats every 12.1 Å, and all atoms were relaxed in the fixed cell.", "Only the neutral defect was calculated, though in a crystal with a gap a charged one may cost less.", "The values leave out spin–orbit coupling.", "The remaining notes are on the crystal's structure and ground state.", "A real form can lie above another if it is made at high pressure or temperature. DFT can also misrank two forms, as r²SCAN puts rutile above anatase, and hcp Co above bcc.", "r²SCAN puts Cu's and Ag's filled d levels too high, so such a compound's gap is typically 0.6 to 1.1 eV too narrow, and can close.", "With spin–orbit coupling a gap in r²SCAN is usually too narrow, so it needn't be nearer the real one than the gap without."], "caution": "The crystal's structure or ground state is in some doubt; see the notes after the results.", "values": {"energy_to_exchange_two_nearby_atoms_eV": 1.08}, "structure": {"origin_choice": 2, "cell": {"a": 4.361, "c": 7.106}, "sites": [["Na", "2c", 0.25, 0.25, 0.3261], ["Cu", "2a", 0.75, 0.25, 0], ["Te", "2c", 0.25, 0.25, 0.7781]], "relaxed_in": "r²SCAN", "starting_structure": "a measured one from the Crystallography Open Database"}, "ground_state": {"method": "r²SCAN", "program": "dft", "energy_above_hull_meV_per_atom": 34, "magnetic_order": "none"}, "notes_on_the_results": {"notes": ["The cheapest pair that stays exchanged is Cu–Na (3.18 Å), whose exchange takes 1.08 eV.", "The exchanged Cu ends 1.9 Å from the site that it was given, so the energy is that of what the swap turns into, and not of a plain pair of antisites. The distances that shorten by 0.4 Å or more, to under 3.6 Å, are 1 Cu–Cu from 3.18 to 2.41 Å, 1 Cu–Te from 3.89 to 2.54 Å, 4 Cu–Cu from 3.13 to 2.53 Å, 1 Cu–Te from 3.17 to 2.62 Å, 1 Cu–Cu from 3.08 to 2.65 Å and 1 Cu–Te from 3.17 to 2.75 Å. In all, 3 Cu move by 0.7 to 1.9 Å.", "The crystal's gap in r²SCAN is 1.23 eV, and the swap leaves no level deep in it, and no free electrons or holes.", "The swap is set against the supercell relaxed without it, which lies 0.12 eV under the undistorted crystal. One Cu lies 6.8 Å away, about as far as the supercell reaches, yet its bond to one Cu, which is 5.4 Å from the defect, goes from 2.73 to 2.90 Å. So the distortion may be that of the defect and its copies together, and a lone one's may differ. A learned potential (PET-OMat) gave DFT its first guesses. It finds the crystal itself ready to distort, as DFT does, so it didn't look for other minima, and one may be lower. Also relaxed: Na–Te (3.89 Å), 3.41 eV higher. Na–Te (3.17 Å), Cu–Te (2.69 Å) and Na–Te (3.21 Å) don't count, since on relaxing one of the two atoms goes back to its own site. Na–Te (3.89 Å), which is much dearer, fails a check, so its own energy is unsure. Of the 32 atoms over 5.0 Å away, it moves 4 by more than the 0.5 Å that is allowed. The largest such move is Cu's 0.71 Å, so the supercell may be too small for it, or the crystal unstable. A further pair was relaxed only with that potential, which can't rule out Cu–Te (5.12 Å).", "The remaining notes are on the crystal's structure and ground state.", "Another structure of this formula, one built by analogy with a form of KCuTe, in space group P6_3/mmc, lies 16 meV per atom below the crystal."]}, "run_times": {"this_property": ["The learned potential PET-OMat, relaxations of a supercell with an antisite pair, 2 runs (60 atoms): 2.6 min (4 defect positions) and 2.6 min (2 defect positions) on 16 vCPUs (AMD EPYC).", "r²SCAN relaxation in a fixed cell, 5 runs (60 atoms, 4 k-points): from 83 s (6 steps) to 6.0 min (25 steps) on 4 vCPUs, summing to 18 min.", "r²SCAN relaxation in a fixed cell (60 atoms, 4 k-points, 18 steps): 51 s on 16 vCPUs (AMD EPYC).", "r²SCAN relaxation in a fixed cell (60 atoms, 4 k-points, 5 steps): 5 s on one H100 GPU.", "r²SCAN single point, 2 runs (60 atoms): 25 s (4 k-points, spin-polarised) and 44 s (16 k-points) on 16 vCPUs.", "r²SCAN single point, 13 runs: from 6 s (6 atoms, 40 k-points) to 2.6 min (60 atoms, 4 k-points, spin-polarised) on 4 vCPUs, summing to 17 min.", "r²SCAN single point (60 atoms, 16 k-points): 5 s on one H100 GPU.", "Together these used 4.3 vCPU-hours and 9 s of an H100.", "Its runs, timed or not, include those on the perfect crystal."]}}